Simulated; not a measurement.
{"formula": "BaY2GeN4", "space_group": "Cmcm", "property": "electric field gradients and quadrupole couplings", "method": {"name": "r²SCAN", "program": "dft", "known_error": "In our tests on 74 crystals, 83 quadrupole couplings of various elements lay typically 10% from the measured ones, and within 25% four times in five, though small ones can be far off."}, "notes": ["The gradients are for atoms at rest. Vzz is the tensor's principal value of largest size. A coupling is the size of eQVzz/h, for the isotope's tabulated quadrupole moment Q (Stone, IAEA, INDC(NDS)-0833, 2021). A site's number counts its element's sites in the structure's order.", "The remaining notes are on the crystal's structure and ground state.", "The gap in r²SCAN is typically 20 to 30% too narrow, by our tests."], "values": {"sites": {"Ba": {"Vzz_1e21_V_per_m2": 13.5, "asymmetry": 0.26, "isotope": "137Ba", "quadrupole_coupling_size_MHz": 77.2, "highest_NQR_line_MHz": 39.1}, "Y": {"Vzz_1e21_V_per_m2": 4.69, "asymmetry": 0.37}, "Ge": {"Vzz_1e21_V_per_m2": -12.6, "asymmetry": 0.14, "isotope": "73Ge", "quadrupole_coupling_size_MHz": 59.8, "highest_NQR_line_MHz": 9.95}, "N1": {"Vzz_1e21_V_per_m2": 3.56, "asymmetry": 0.03, "Vzz_axis": "at 88° to its shortest bond (to Y)", "isotope": "14N", "quadrupole_coupling_size_MHz": 1.76, "highest_NQR_line_MHz": 1.33}, "N2": {"Vzz_1e21_V_per_m2": 6.99, "asymmetry": 0.44, "Vzz_axis": "along a", "isotope": "14N", "quadrupole_coupling_size_MHz": 3.45, "highest_NQR_line_MHz": 2.97}, "N3": {"Vzz_1e21_V_per_m2": 3.7, "asymmetry": 0.51, "Vzz_axis": "towards a neighbouring Ge", "isotope": "14N", "quadrupole_coupling_size_MHz": 1.83, "highest_NQR_line_MHz": 1.6}}}, "structure": {"cell": {"a": 3.433, "b": 12.198, "c": 11.83}, "sites": [["Ba", "4c", 0, 0.0904, 0.25], ["Y", "8f", 0, 0.3692, 0.0396], ["Ge", "4c", 0, 0.819, 0.25], ["N", "4a", 0, 0, 0], ["N", "4c", 0, 0.4054, 0.25], ["N", "8f", 0, 0.2576, 0.6176]], "relaxed_in": "r²SCAN", "starting_structure": "a calculated one from the Alexandria database"}, "ground_state": {"method": "r²SCAN", "program": "dft", "energy_above_hull_meV_per_atom": 64, "magnetic_order": "none"}, "notes_on_the_results": {"notes": ["By Löwdin's projections, N1's p orbital along the axis of Vzz holds 1.34 electrons, and the two across it 1.46 each on average; N2's p orbital along the axis of Vzz holds 1.23 electrons, and the two across it 1.52 each on average; N3's p orbital along the axis of Vzz holds 1.32 electrons, and the two across it 1.50 each on average. These counts move charge from anions to cations, so they compare only between sites with like neighbours, and to about 0.03 electron. In our tests such counts followed large changes of a gradient, but not always those of about 10%."]}, "run_times": {"this_property": ["r²SCAN single point with electric field gradients (16 atoms, 180 k-points): 23 s on 4 vCPUs (AMD EPYC).", "r²SCAN single point (16 atoms, 180 k-points): 35 s on 4 vCPUs (AMD EPYC).", "Together these used 3.9 vCPU-minutes."]}}